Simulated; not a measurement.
{"formula": "Ba2CaTe3", "space_group": "P-3m1", "property": "point defect", "of": {"defect": "N on Te's site", "site": ["Te", "2d", "1/3", "2/3", 0.8551]}, "method": {"name": "r²SCAN+rVV10 supercell at one k-point, searched from several starting structures in PBEsol, corrected for its size, and set against HSE06's band edges", "program": "VASP 6.6.1, with our DFT code for the band edges and the permittivity, and pydefect 0.10.1 for the correction", "known_error": "Twenty-four acceptors' levels were 0.26 eV from measured ones on average, and mostly too deep; formation energies were 0.5 eV off for Schottky and Frenkel pairs, nearly all in halides, and a like calculation of neutral oxygen vacancies was 0.8 eV off."}, "notes": ["Charges from +3 to −1 were calculated, in a supercell of 48 atoms whose images lie 9.6 Å apart. There, at one mean-value k-point, away from Γ, VASP relaxed 22 defect structures with PBEsol, and then, with r²SCAN+rVV10, the best at each charge that the defect held. A relaxation stops, often at its first step in the second functional, once it is predicted to gain under 4 meV more in the first or 8 meV in the second, and that gain is counted. One that runs out of steps may have up to 50 meV left. The size correction (after Kumagai and Oba) uses a static permittivity of 11.4 to 11.5 by axis. Of two sites it is on the one that is lowest at a charge of −1, by 0.37 eV in PBEsol. Its other charges were started only there, and on another site its levels may differ.", "N₂ is taken as no richer than at 1000 K and 1 bar, and all else is at 0 K.", "The remaining notes are on the crystal's structure and ground state.", "The gap in r²SCAN+rVV10 is typically 20 to 30% too narrow, by our tests.", "With spin–orbit coupling a gap in r²SCAN+rVV10 is usually too narrow, so it needn't be nearer the real one than the gap without."], "structure": {"cell": {"a": 4.797, "c": 11.804}, "sites": [["Ba", "2d", "1/3", "2/3", 0.3227], ["Ca", "1a", 0, 0, 0], ["Te", "1b", 0, 0, 0.5], ["Te", "2d", "1/3", "2/3", 0.8551]], "relaxed_in": "r²SCAN+rVV10", "starting_structure": "a calculated one from the Open Quantum Materials Database"}, "values": {"host_band_gap_eV": 2.18, "stable_charges": [2, 1, 0, -1], "transition_levels": [{"charges": "+2/+1", "above_valence_band_eV": 0.57, "below_conduction_band_eV": 1.61}, {"charges": "+1/0", "above_valence_band_eV": 0.59, "below_conduction_band_eV": 1.59}, {"charges": "0/-1", "above_valence_band_eV": 1.03, "below_conduction_band_eV": 1.15}], "formation_energy_with_fermi_level_at_valence_band_top_eV": {"+2": 1.91, "+1": 2.48, "0": 3.07, "-1": 4.1}, "formation_energy_with_fermi_level_in_mid_gap_eV": 3.01, "growth_for_these_energies": {"favours_the_defect": "most", "chemical_potentials_from_elements_at_0_K_eV": {"N": -1.03, "Te": -2.6}, "in_equilibrium_with": ["the phases into which the crystal would decompose, in its place", "N₂ gas at 1000 K and 1 bar", "solid CaTe from the Materials Project", "solid Ca₆N₂Te₃ from the Materials Project"]}, "unpaired_electrons": {"+2": 1, "+1": 0, "0": 1, "-1": 0}, "capture_of_a_carrier": {"charge_before": 0, "captures": "electron", "zero_phonon_line_eV": 1.15, "relaxation_energy_eV": 0.63, "mean_phonon_energy_meV": 18, "huang_rhys_factor": 35.3, "classical_barrier_to_nonradiative_capture_eV": 0.1, "emission_peak_if_radiative_eV": 0.52, "emission_width_at_300_K_eV": 0.43}}, "ground_state": {"method": "r²SCAN+rVV10", "program": "our DFT code", "energy_above_hull_meV_per_atom": 24, "magnetic_order": "none"}, "notes_on_the_results": {"notes": ["Aligned by the mean electrostatic potential, HSE06's valence-band top lies 0.25 eV below r²SCAN+rVV10's, and its conduction-band bottom 0.19 eV above r²SCAN+rVV10's, whose gap is 1.73 eV with the supercell's settings. These values leave out spin–orbit coupling, which narrows the ground state's gap by 0.24 eV. Unless it is said below, a deep level stays put while those edges move, so its depth changes by that edge's shift.", "At a charge of −1, it has 2 Ca at 2.30 Å and 2 Ba at 2.67 to 2.75 Å, where Te had 3 Ca at 3.26 Å and 3 Ba at 3.47 Å (of which 1 Ba is now 4.13 Å away and 1 Ca is now 4.18 Å away), and lies 0.8 Å off the site, and one Ca atom has moved 1.1 Å towards the defect's site. At a charge of 0, with one unpaired electron and 87% of the atoms' spin on one N, it has 2 Ca at 2.46 Å and 1 Ba at 2.60 Å, where Te had 3 Ca at 3.26 Å and 3 Ba at 3.47 Å (of which 2 Ba are now 3.76 Å away and 1 Ca is now 4.29 Å away), and lies 0.8 Å off the site. At a charge of +1, it has 1 Te at 2.12 Å, 2 Ca at 2.39 Å and 1 Ba at 2.93 Å, where Te had 3 Ca at 3.26 Å and 3 Ba at 3.47 Å (of which 2 Ba are now 5.32 Å away and 1 Ca is now 4.68 Å away), and lies 2.1 Å off the site. At a charge of +2, with one unpaired electron and 84% of the atoms' spin on one N, it has 1 Te at 2.05 Å and 2 Ca at 2.47 Å, where Te had 3 Ca at 3.26 Å and 3 Ba at 3.47 Å (of which 3 Ba are now 3.98 to 5.47 Å away and 1 Ca is now 4.53 Å away), and lies 2.2 Å off the site.", "These energies put the crystal 24 meV per atom above its competing phases of other formulas, which is within the functional's error, so it is taken as level with them, which narrows the chemical potentials' range or fixes them.", "At a charge of 0 the defect can capture an electron from the conduction-band bottom, which frees 1.15 eV. The atoms then move, by 10.1 amu^½ Å in mass-weighted distance, and give 0.63 eV to phonons, so the emission peaks at 0.52 eV. Of that relaxation, 0.09 eV is the correction for the cell's size, mostly for the ions' polarisation beyond it. The motion and its forces are only those within the cell. By the forces that set off that motion, the phonons' mean energy is 18 meV, and so the Huang–Rhys factor is 35. That makes the band 0.25 eV wide at half its height in the cold, and 0.43 eV at 300 K. The two states' parabolas cross 0.10 eV up, which is the classical barrier to capture without light. Any error in HSE06's gap passes into these energies. Stiff modes rule the phonons' mean energy, so the Huang–Rhys factor is a lower bound. In our tests in GaN, this method's emission peaks were 0.15 to 0.9 eV too low.", "The charge +1 is stable by only 0.01 eV, which is within this method's error, so it may not be stable at all. At a charge of +1 and +2 it has moved so far that it is really an interstitial beside a vacancy. Only the nearest neighbours are listed, so longer bonds may be left out."]}, "run_times": {"this_property": ["Our DFT code, r²SCAN single point, 2 runs (6 atoms): 6 s (50 k-points) and 13 s (243 k-points) on 4 vCPUs (AMD EPYC).", "Our DFT code, r²SCAN single point with band energies, 2 runs (6 atoms, 50 k-points): 10 s (bands at 20 k-points) and 15 s (bands at 52 k-points) on 4 vCPUs (AMD EPYC).", "Our DFT code, HSE06 single point with band energies (6 atoms, 50 k-points, bands at 1 k-point): 29 s on 16 vCPUs (AMD EPYC).", "Our DFT code, r²SCAN single point with band energies (6 atoms, 72 k-points, bands at 4 k-points): 6 s on 4 vCPUs (AMD EPYC).", "Our DFT code, r²SCAN DFPT Γ-point phonons, permittivity and Born charges with their ground state (6 atoms, 72 k-points, further k-points of its own for the field's response): 21 s on 16 vCPUs (AMD EPYC).", "pydefect, finite-size charge corrections, 24 runs: 2 to 3 s each on 4 vCPUs, summing to 56 s.", "Its runs, timed or not, include those on the perfect crystal, and any on an element, but not those behind its hull of competing phases."]}}